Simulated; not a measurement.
{"formula": "ScMg6Zr", "space_group": "P4/mmm", "property": "magnetic ground state among collinear orders", "method": {"name": "r²SCAN", "program": "dft", "known_error": "On metals with no moment on V to Ni or in an f shell in our tests, it told rightly whether a magnet has a net moment or is an antiferromagnet in 4 of 7, gave moments to 7 of 18 that have no magnetic order, and made weak magnets' moments several times too large. Its competing phases and elements may have used any of our builds. Put on one zero, their energies agreed within 0.13 meV per atom in nine of ten, but about one magnetic run in fifty ended in another state."}, "notes": ["The moments are spins alone, and a site's is that within a sphere whose radius is about 0.4 of its atom's shortest bond.", "r²SCAN can give a metal moments that are too large, or that the real one lacks, and can choose the wrong order."], "caution": "Some of these results are doubtful; see the notes after them.", "values": {"magnetic_order": "antiferromagnetic", "kind_of_order_is_decided_in_this_method": true, "net_moment_μB_per_formula_unit": 0.0, "site_moments_μB": {"Sc": [0.71, -0.71], "Zr": [1.08, -1.08]}, "list_of_orders": [{"order": "the ground state's order (spins opposed in all of the Sc–Zr pairs at 4.43 Å and all of the Zr–Zr pairs at 4.50 Å)", "energy_meV_per_magnetic_atom": -92}, {"order": "spins opposed in half of the Zr–Zr pairs at 4.50 Å (no moment on Sc and 0.7 μB on Zr)", "energy_meV_per_magnetic_atom": -8.1}, {"order": "spins opposed in all of the Zr–Zr pairs at 4.50 Å (no moment on Sc and 0.8 μB on Zr)", "energy_meV_per_magnetic_atom": -4.2}, {"order": "parallel spins (no moment on Sc and 0.6 μB on Zr)", "energy_meV_per_magnetic_atom": 0}]}, "structure": {"cell": {"a": 4.505, "c": 8.868}, "sites": [["Sc", "1a", 0, 0, 0], ["Mg", "1c", 0.5, 0.5, 0], ["Mg", "1d", 0.5, 0.5, 0.5], ["Mg", "4i", 0, 0.5, 0.251], ["Zr", "1b", 0, 0, 0.5]], "relaxed_in": "r²SCAN", "starting_structure": "a calculated one from the Alexandria database"}, "ground_state": {"method": "r²SCAN", "program": "dft", "energy_above_hull_meV_per_atom": 10}, "notes_on_the_results": {"notes": ["By their coarse meshes of k-points, the list's energies can be several meV off.", "Spins are opposed in all of the Sc–Zr pairs at 4.43 Å and in all of the Sc–Sc pairs at 4.51 Å. The spins form alternating (112) layers, 2.6 Å apart.", "This is the lowest state found from eight collinear starts. The list's distances and energies, per Sc or Zr atom, are from rougher runs with fewer k-points, on the structure relaxed from parallel spins. With the two compared states relaxed and with the full k-points, this state lies 95 meV per Sc or Zr atom below parallel spins. The list leaves out further states, from −3.0 up."]}}